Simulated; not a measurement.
{"formula": "Pb3(AsO4)Br3", "space_group": "R3m", "property": "Bader charges", "method": {"name": "r²SCAN+rVV10, with Bader's analysis of the density", "program": "our DFT code", "known_error": "In our tests on over 100 crystals, our DFT code's and VASP's mean charges of an element differed by 0.01 e in the median, and by about 0.3 e at most, in perchlorates, where our DFT code's match a calculation with all the electrons."}, "notes": ["A Bader charge is not an oxidation state: in a salt it's usually smaller, and in an alloy it also counts how the atoms share the space.", "Our own script averages the atoms' charges, and gives any maximum of the density on a bond between two like atoms of a non-metal or metalloid to those atoms.", "The values leave out spin–orbit coupling.", "The remaining notes are on the crystal's structure and ground state.", "The gap in r²SCAN+rVV10 is typically 20 to 30% too narrow, by our tests.", "With spin–orbit coupling a gap in r²SCAN+rVV10 is usually too narrow, so it needn't be nearer the real one than the gap without."], "structure": {"cell": {"a": 14.531, "c": 4.674}, "sites": [["Pb", "9b", 0.1004, 0.8996, 0], ["As", "3a", 0, 0, 0.4568], ["O", "3a", 0, 0, 0.0863], ["O", "9b", 0.065, 0.935, 0.5401], ["Br", "9b", 0.1984, 0.8016, 0.5953]], "relaxed_in": "r²SCAN+rVV10", "starting_structure": "a calculated one, made by putting other elements into a structure from the Materials Project or the Crystallography Open Database and relaxing it with the learned potential PET-OMat"}, "values": {"mean_charges_e": {"Pb": 1.36, "As": 2.79, "O": -1.24, "Br": -0.64}, "mean_basin_volumes_Å3": {"Pb": 25.9, "As": 7.6, "O": 15.5, "Br": 41.3}}, "ground_state": {"method": "r²SCAN+rVV10", "program": "our DFT code", "energy_above_hull_meV_per_atom": 37, "magnetic_order": "none"}, "notes_on_the_results": {"notes": ["The basins leave out 5% of the cell, where the density is under 0.001 electrons per bohr³."]}, "run_times": {"this_property": ["Our DFT code, r²SCAN+rVV10 single point with Bader charges (11 atoms, 160 k-points): 51 s on 4 vCPUs (Intel Xeon)."]}}